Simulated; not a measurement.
{"formula": "KVO2(SeO4)·H2O", "space_group": "P2_1/c", "property": "electric field gradients and quadrupole couplings", "method": {"name": "r²SCAN", "program": "dft", "known_error": "In our tests on 74 crystals, 83 quadrupole couplings of various elements lay typically 10% from the measured ones, and within 25% four times in five, though small ones can be far off."}, "notes": ["The gradients are for atoms at rest. Vzz is the tensor's principal value of largest size. A coupling is the size of eQVzz/h, for the isotope's tabulated quadrupole moment Q (Stone, IAEA, INDC(NDS)-0833, 2021). A site's number counts its element's sites in the structure's order.", "Our tests had no ²H. Where water or a CH₃, NH₃ or NH₄ group turns, a measured coupling is an average, and can be far smaller.", "The remaining notes are on the crystal's structure and ground state.", "In a chromate or an alkali metal's vanadate, the gap in r²SCAN can be too wide, as four were by 15 to 23% in our tests."], "caution": "Some of these results are doubtful; see the notes after them.", "structure": {"cell": {"a": 7.375, "b": 10.554, "c": 10.266, "beta": 131.83}, "sites": [["K", "4e", 0.1652, 0.0718, 0.2425], ["V", "4e", 0.4205, 0.0889, 0.7526], ["H", "4e", 0.0582, 0.618, 0.0279], ["H", "4e", 0.0501, 0.6657, 0.8791], ["Se", "4e", 0.3999, 0.6978, 0.3616], ["O", "4e", 0.0462, 0.1571, 0.587], ["O", "4e", 0.1885, 0.7024, 0.8002], ["O", "4e", 0.2587, 0.5588, 0.268], ["O", "4e", 0.3017, 0.5485, 0.582], ["O", "4e", 0.3705, 0.0374, 0.5825], ["O", "4e", 0.3807, 0.1866, 0.9259], ["O", "4e", 0.4816, 0.2319, 0.2273]], "relaxed_in": "r²SCAN", "starting_structure": "a calculated one from the Materials Project"}, "values": {"sites": {"K": {"Vzz_1e21_V_per_m2": -1.04, "asymmetry": 0.66, "isotope": "39K", "quadrupole_coupling_size_MHz": 1.51, "highest_NQR_line_MHz": 0.809}, "V": {"Vzz_1e21_V_per_m2": -8.28, "asymmetry": 0.86, "Vzz_axis": "at 30° to its shortest bond (to O)", "isotope": "51V", "quadrupole_coupling_size_MHz": 10.4, "highest_NQR_line_MHz": 2.05}, "H1": {"Vzz_1e21_V_per_m2": 3.82, "asymmetry": 0.1, "isotope": "2H", "quadrupole_coupling_size_MHz": 0.264, "highest_NQR_line_MHz": 0.204}, "H2": {"Vzz_1e21_V_per_m2": 3.35, "asymmetry": 0.12, "isotope": "2H", "quadrupole_coupling_size_MHz": 0.232, "highest_NQR_line_MHz": 0.181}, "Se": {"Vzz_1e21_V_per_m2": 4.77, "asymmetry": 0.93}, "O1": {"Vzz_1e21_V_per_m2": -13.7, "asymmetry": 0.71, "isotope": "17O", "quadrupole_coupling_size_MHz": 8.51, "highest_NQR_line_MHz": 2.36}, "O2": {"Vzz_1e21_V_per_m2": 18.1, "asymmetry": 0.09, "isotope": "17O", "quadrupole_coupling_size_MHz": 11.2, "highest_NQR_line_MHz": 3.36}, "O3": {"Vzz_1e21_V_per_m2": 16.5, "asymmetry": 0.27, "isotope": "17O", "quadrupole_coupling_size_MHz": 10.2, "highest_NQR_line_MHz": 3.02}, "O4": {"Vzz_1e21_V_per_m2": 5.54, "asymmetry": 0.43, "isotope": "17O", "quadrupole_coupling_size_MHz": 3.43, "highest_NQR_line_MHz": 0.994}, "O5": {"Vzz_1e21_V_per_m2": 5.25, "asymmetry": 0.51, "isotope": "17O", "quadrupole_coupling_size_MHz": 3.25, "highest_NQR_line_MHz": 0.931}, "O6": {"Vzz_1e21_V_per_m2": 17.9, "asymmetry": 0.16, "isotope": "17O", "quadrupole_coupling_size_MHz": 11.1, "highest_NQR_line_MHz": 3.3}, "O7": {"Vzz_1e21_V_per_m2": 17.0, "asymmetry": 0.36, "isotope": "17O", "quadrupole_coupling_size_MHz": 10.5, "highest_NQR_line_MHz": 3.08}}}, "ground_state": {"method": "r²SCAN", "program": "dft", "energy_above_hull_meV_per_atom": 8, "magnetic_order": "none"}, "notes_on_the_results": {"notes": ["By Löwdin's projections, V's d orbitals hold 3.25 electrons, and dxy + dx²−y² − (dxz + dyz)/2 − dz² is −0.27, with z along the axis of Vzz. These counts move charge from anions to cations, so they compare only between sites with like neighbours, and to about 0.03 electron. A positive imbalance makes Vzz more positive, but uneven p orbitals, which aren't counted, often outweigh it.", "Where the asymmetry is near 1, Vzz's sign and axis say little."]}, "run_times": {"this_property": ["r²SCAN single point with electric field gradients (48 atoms, 72 k-points): 24 s on 16 vCPUs (AMD EPYC).", "r²SCAN single point (48 atoms, 72 k-points): 36 s on 16 vCPUs (AMD EPYC).", "Together these used 16 vCPU-minutes."]}}